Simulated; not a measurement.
{"step": "SiCl(CH3)3* → Si(CH3)3* + Cl*", "face": "Ir(111)", "about": "Part of a network of reactions for the thermal atomic layer deposition of Ir on itself. The slab was cut from the crystal at rev-vdW-DF2's lattice (a = 3.859 Å), and is 11.1 Å thick, with its lowest 67% of atoms held. In rev-vdW-DF2's tests of this slab with Cl, CO and an adatom, a finer k-mesh than the energies' moved an energy of adsorption by up to 0.02 eV (1.0%), a wider cell (where the site was the same) by 0.05 eV (2.3%), and more held layers by 0.06 eV (2.9%), where the percentages are of those energies' mean size.", "method": "Plane-wave PAW DFT in our DFT code. rev-vdW-DF2 made the structures and vibrations, from starts that learned potentials proposed, and r²SCAN+rVV10, optB88-vdW and RPBE are single points on those structures. optB88-vdW is close kin to rev-vdW-DF2, so their agreement shows little, and RPBE has no dispersion, so it binds large fragments too weakly. A star marks what is adsorbed. Each fragment is alone in its cell on a clean face, where a film that grows is crowded and rough. Energies are electronic, with no zero-point energy unless they say so. The slab is Ir96, with its lowest 64 atoms held, in a cell of 1.03 nm² by 30 Å, with a dipole correction. Its k-mesh is 2×2 shifted for structures and 3×3 shifted for energies, which are extrapolated from a Gaussian smearing of 0.2 eV. Each energy had a search for lower electronic states. rev-vdW-DF2's also tested for a magnet, and the other methods have spin only where it found one. Wavenumbers are with the slab held still, so by the reduced mass the stretch of a bond to one of its atoms is too low, by up to about half where that atom is much the lighter. Reactants and products are each at their lowest found, and apart, from runs that aren't among those timed here. For a metal complex that any cycle doses, a whole silane, H2, O2, O3 and N2O, that is only among the forms in which it lands from the gas. Free molecules and solids were relaxed in rev-vdW-DF2 too, in cells and meshes of their own, and each method has one cutoff for them and the slab. Atoms count as bonded within 1.22 times the sum of their covalent radii plus 0.1 Å, and hollows of different stacking aren't told apart.", "search": "The learned potential PET-MAD began 18 scans and 40 guesses with the bonds half made, and refined the lowest, which it also tried at 24 other places. Another learned potential climbed from 32 copies of the lowest tops. DFT tried 3 of the lowest paths, and a lower one may exist. Moves between sites and conformers are taken to be faster than the step. One calculator jumped between all these structures, which is the likely cause of any warning on its trajectory's energy.", "known_errors": ["Against 15 barriers of small molecules on Ru, Rh, Ir and NiAl, derived from measurements (three are those of functionals that match molecular beams, one of them RPBE), the mean absolute error was 0.41 eV (46% of the mean size) in rev-vdW-DF2, 0.50 (55%) in r²SCAN+rVV10, 0.35 (39%) in optB88-vdW and 0.16 (18%) in RPBE. On average rev-vdW-DF2 put the 7 from the gas 0.56 eV (77%) too low, the 5 splittings on the surface 0.29 eV (31%) too low and the 3 recombinations 0.28 eV (22%) too high. In rev-vdW-DF2, 29 differences between them of over 0.2 eV (0.87 on average) were 58% off, and 86% had the right sign. So rev-vdW-DF2 missed our pass mark (0.2 eV and 25%, with differences under 50% off and 85% right in sign). RPBE met it. Trends between faces are barely tested. No measured case had a halogen, a precursor or a large ligand, or was on Mo or a silicide.", "A random 162 steps were searched again on PET-MAD alone, about three times as hard and from another seed. In rev-vdW-DF2 its top was over 0.1 eV lower (about 14% of a typical barrier) in 24, and that much higher in 11. Only 10 of the lower ones were converged saddles that lead to the products, and those were at most 0.5 eV lower.", "As a test of the program alone, VASP made r²SCAN+rVV10 single points on the same structures for 1099 steps of smaller fragments without spin. Its barriers differed from our DFT code's by a mean 0.004 eV (0.6% of their mean size), and by at most 0.03."], "outcome": "The top is a saddle that was converged on DFT's forces, with a negative curvature along its mode. DFT relaxations from its two sides gave the structures before and after it. Those could stop at 0.05 eV/Å, so either may be a shelf and no true minimum.", "top_above_the_reactants_eV": {"rev-vdW-DF2": 0.8, "r²SCAN+rVV10": 0.85, "optB88-vdW": 0.83, "RPBE": 1.08, "range": "0.28 eV, 31% of their mean size (0.05 eV without RPBE)"}, "top_above_the_free_molecule_eV": {"rev-vdW-DF2": 0.18, "r²SCAN+rVV10": 0.03, "optB88-vdW": 0.12, "RPBE": 1.46, "range": "1.43 eV, 320% of their mean size (0.15 eV without RPBE)", "signs": "too near zero to tell"}, "reaction_energy_eV": {"rev-vdW-DF2": -0.7, "r²SCAN+rVV10": -0.87, "optB88-vdW": -0.61, "RPBE": -0.22, "range": "0.65 eV, 108% of their mean size (0.26 eV without RPBE)", "signs": "agree"}, "rates": {"about": "By transition-state theory, at kT/h over the highest in free energy of the top and the two sides, with no tunnelling, diffusion or count of equivalent paths. Where two fragments meet, a constant is per site, and is to be multiplied by both coverages. The adsorbate's atoms vibrate harmonically on a rigid slab, with imaginary modes and those under 50 cm⁻¹ raised to that, which understates the entropy of what is loosely bound.", "°C": [200, 300, 400], "forward": {"rev-vdW-DF2_zero_point_change_to_the_top_eV": -0.01, "rev-vdW-DF2_prefactor_over_the_top_at_300_°C_per_s": "1.3e+12", "log10_rate_constant_per_s": {"rev-vdW-DF2": [3.7, 5.2, 6.2], "r²SCAN+rVV10": [3.2, 4.7, 5.8], "optB88-vdW": [3.4, 4.9, 6.0], "RPBE": [0.8, 2.7, 4.1], "range": [2.9, 2.5, 2.1], "range_without_RPBE": [0.5, 0.5, 0.4]}}, "backward": {"rev-vdW-DF2_zero_point_change_to_the_top_eV": 0.0, "rev-vdW-DF2_prefactor_over_the_top_at_300_°C_per_s": "8.9e+12", "log10_rate_constant_per_s": {"rev-vdW-DF2": [-3.1, -0.3, 1.7], "r²SCAN+rVV10": [-5.4, -2.2, 0.1], "optB88-vdW": [-2.5, 0.2, 2.1], "RPBE": [-0.9, 1.5, 3.2], "range": [4.5, 3.7, 3.1], "range_without_RPBE": [2.9, 2.4, 2.0]}}, "from_the_gas": {"about": "Of an ideal gas that is trapped at every collision, and then either leaves or takes this step, on 15 sites a nm².", "collisions_per_site_and_s_at_10_Pa": [7700.0, 7000.0, 6500.0], "log10_chance_per_collision": {"rev-vdW-DF2": [-6.2, -5.7, -5.3], "r²SCAN+rVV10": [-4.6, -4.4, -4.2], "optB88-vdW": [-5.6, -5.2, -4.9], "RPBE": [-19.8, -17.0, -14.9], "range": [15.2, 12.6, 10.7], "range_without_RPBE": [1.6, 1.3, 1.1]}}}, "in_rev-vdW-DF2": {"apart": {"SiCl(CH3)3*": "Cl to 1 Ir", "Si(CH3)3*": "Si to 1 Ir", "Cl*": "Cl to 3 Ir"}, "along_the_path": {"before": {"eV_against_the_top_on_the_structures_mesh": -0.81, "parting_Si5–Cl14_Å": 2.16, "bonded": "Cl to 1 Ir"}, "top": {"eV_against_the_top_on_the_structures_mesh": 0.0, "parting_Si5–Cl14_Å": 2.49, "bonded": "Cl to 1 Ir"}, "after": {"eV_against_the_top_on_the_structures_mesh": -1.35, "parting_Si5–Cl14_Å": 3.94, "bonded": "Si to 1 Ir; Cl to 2 Ir"}}, "at_the_top": {"bonds_to_the_slab_Å": {"Cl14–Ir(s)": [2.36]}, "own_bonds_Å": {"C1–Si5": 1.88, "Si5–C6": 1.89, "Si5–C10": 1.87, "Si5–Cl14": 2.49}, "bader_charge_e": 0.05, "bader_charges_e": {"C1": -0.7, "Si5": 2.46, "C6": -0.69, "C10": -0.73, "Cl14": -0.48}, "work_function_eV": {"clean": 5.75, "with_it": 4.83}, "d_band_centre_of_the_bonded_atoms_when_clean_eV": -2.13, "largest_move_of_a_slab_atom_Å": 0.06, "wavenumbers_cm-1": "139i 9 39 53 64 92 129 167 177 188 207 227 248 289 315 586 632 671 677 710 759 809 834 845 1187 1231 1241 1362 1370 1386 1400 1403 1411 2869 2925 2939 2942 2994 3007 3009 3035 3040", "structure_Å": "C1 0.00 0.00 4.47; H2 0.30 0.70 5.26; H3 -0.23 -0.97 4.92; H4 -0.92 0.39 4.01; Si5 1.38 -0.09 3.19; C6 1.90 1.73 3.08; H7 1.08 2.39 2.77; H8 2.77 1.90 2.43; H9 2.18 1.98 4.12; C10 2.88 -1.08 3.70; H11 3.64 -1.09 2.91; H12 3.32 -0.59 4.58; H13 2.64 -2.12 3.96; Cl14 0.14 -2.10 2.41; Ir(s) 0.07 -2.23 0.05"}}, "notes": ["SiCl(CH3)3* is taken as it lands from the gas, with no full bond from its Si to the slab. A form with one may be much lower, and may be the one in which it lands on another face.", "In RPBE the reactant lies above the free molecule at this structure, so that method's rates here mean little."], "run_times": ["a search for a fragment's poses with the learned potential PET-MAD (110 atoms): 1,340 s on 16 vCPUs (Intel Xeon).", "a search for a step's saddles with the learned potential PET-MAD (110 atoms): 1,410 s on 16 vCPUs (AMD EPYC).", "rev-vdW-DF2 search for a saddle and its ends in our DFT code, with the learned potential PET-MAD choosing the steps, 2 runs (110 atoms): 1,997 to 2,918 s each on 16 vCPUs (Intel Xeon).", "rev-vdW-DF2 relaxation of a slab in our DFT code (96 atoms): 58 s on 16 vCPUs (AMD EPYC).", "rev-vdW-DF2 single point on a slab in our DFT code, with a search for lower electronic states, 3 runs (96 to 110 atoms): 37 to 515 s each on 16 vCPUs (AMD EPYC).", "r²SCAN+rVV10 single point on a slab in our DFT code, with a search for lower electronic states, 2 runs (96 to 110 atoms): 276 to 333 s each on 16 vCPUs (AMD EPYC).", "optB88-vdW single point on a slab in our DFT code, with a search for lower electronic states, 2 runs (96 to 110 atoms): 70 to 91 s each on 16 vCPUs (AMD EPYC).", "RPBE single point on a slab in our DFT code, with a search for lower electronic states, 2 runs (96 to 110 atoms): 52 to 97 s each on 16 vCPUs (AMD EPYC).", "searches for saddles and their ends with a learned potential, and not DFT (110 atoms): 23 s on one shared H100.", "rev-vdW-DF2 force constants of an adsorbate by finite differences in our DFT code, 3 runs (110 atoms): 742 to 890 s each on 16 vCPUs (AMD EPYC)."]}